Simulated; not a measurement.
{"subject": "A step of wet etching: the Si–Si bond of Si(OH)₃–SiH₂SiH₃, attacked in water by peracetic acid, as an oxidant, with 3 further water molecules", "context": "The cluster is a free molecule that stands for one site of silicon, with no lattice to hold it. The etchant is met in mixtures of HF, H₂O₂ and acetic acid. Clusters and etchants are crossed systematically, so this needn't be a workable etch, and one step's rate isn't a film's etch rate.", "cluster_smiles": "O[Si:1](O)(O)[SiH2:2][SiH3]", "etchant_smiles": "[OH:3][O:4]C(C)=O", "numbered_atoms": "1 is the centre, 2 leaves it, and 3 or an atom like it attacks, and parts from 4. Protons on N, O, S and halogens are free to move, so the names are of the starting forms.", "total_charge": 0, "method": {"search": "A learned potential (OrbMol-v2), with a correction for the solvent that we fitted to DFT, searched at random for the complexes, intermediates and saddles, with protons passing directly or by way of the other molecules. It kept only paths on which the named etchant breaks the named bond, though a water may bind the centre too, and which leave the cluster's other bonds whole. So an attack by another of the molecules, on another bond or on a capping group may be faster. Most of that search ran on a quicker network that we taught to copy the potential, which then refined the lowest. All structures are closed shells, so no path by way of radicals, or of the solid's own electrons and holes, was searched.", "structures_and_vibrations": "B3LYP-D4 in PySCF, in a C-PCM continuum of water with SMD's radii (but at least 2 Å for metals), then converged the lowest candidates, followed each saddle downhill to both its ends by relaxations in short steps, and gave the vibrations, by differences of its forces. Its basis is def2-SVP on H to F, and def2-TZVP on heavier atoms without the main groups' f functions, with diffuse functions on N, chalcogens and halogens. Every structure, vibration and energy here is from DFT or beyond. ", "energies": "Final energies are single points by PySCF, in the def2-TZVPD basis with density fitting, in SMD's continuum of water at 25 °C, with SMD18's radii for Br and I and at least 2 Å for each metal. Elements past Kr have def2's scalar-relativistic core potentials, and there is no other relativity, no spin–orbit coupling and no counterpoise correction. The second continuum is C-PCM, with 1.2 times the van der Waals radii (1.32 Å for H, and at least 2.4 Å for metals) and no surface tensions. The values in a vacuum are on the same structures. There most ions with two or more negative charges don't bind their last electrons, which only the basis holds in. CCSD(T) is a composite estimate of its basis limit in a vacuum, with ωB97M-V's solvation energy added: Hartree–Fock in quadruple zeta, MP2's correlation extrapolated from triple and quadruple zeta (both by PySCF), and Psi4's DLPNO-CCSD(T) less its local MP2 in triple zeta, with its normal cut-offs, but for a tight one on pairs and looser ones on triples. The bases are jun-cc-pV(n+d)Z for H, B to F and Al to Cl, cc-pwCVnZ for the d block, and aug-cc-pwCVnZ less its highest diffuse shell for the heavier p block, with core potentials from Cu on. The d block's outer cores and the heavier p block's d shells are correlated, and other cores are frozen. On 14 small reactions of ours, the local approximation was 0.014 eV (0.6% of their mean size) from canonical CCSD(T) on average, and at most 0.04 eV (3%), and bound every complex a little too weakly.", "charges_and_bond_orders": "Charges, Wiberg's bond orders (both in intrinsic atomic orbitals) and frontier levels are ωB97M-V's in SMD. Atoms are numbered by their lines in that point's own structure, and angles are in degrees.", "free_energies": "A free energy adds to each method's energy the zero-point and thermal terms of a rigid rotor and harmonic oscillator, with Grimme's free-rotor entropy for soft modes, at 1 mol/L. Each state is the lowest arrangement that was found for it, with no symmetry number or entropy of conformers, so values are for one bond. Changes of conformer and of hydrogen bonds, the moves of protons away from an intermediate's centre or within the reactants' and products' complexes, and a metal's uptake of water are all taken to be fast.", "barriers_and_rates": "The barrier is the largest rise in free energy along the path, from the separate reactants, their complex, or any intermediate that is reached before that rise's top. B3LYP-D4, with estimated thermal terms, judges which minima off the path are so reached. But where such a minimum seemed deep enough to raise the barrier, and its way in lay within about 30 kJ/mol of that top, ωB97M-V at 25 °C settles it for all methods. Every method's barrier is along the path that is lowest by ωB97M-V, which needn't be its own lowest. Rates are Eyring's, with no tunnelling or recrossing. The continuum is that of pure water at 25 °C at every temperature, which is a rough stand-in for a hot or concentrated bath, and its own entropy is counted in the energy. Bringing molecules together costs a gas's entropy here, so a barrier from the separate reactants probably grows too fast with temperature, by roughly 15 kJ/mol in 100 K, and these rates give no reliable activation energy."}, "known_errors": "These calculations missed their check against measurements, in every method. On 31 measured rates of molecules in water, ωB97M-V's barriers are 13 kJ/mol (17%) off on average, which is over a hundredfold in rate. It orders 49 of 53 clearly different pairs of molecules' rates rightly, but its differences are about as far off as the measured ones are large. Against 19 etch rates of Si, Ge and their compounds, each taken as one site's barrier, it's 27 kJ/mol (30%) off, and orders only 16 of 21 clear pairs rightly, so it doesn't predict selectivities. Its 22 activation energies are 30 kJ/mol (51%) too low on average. No molecule tested an oxidation, fluoride's attack on Si, or any bond of Si or Ge but Si–O, and nothing tested HfO₂, ZrO₂, a low-k film or any III–V compound but AlN. For Si–Si and Si–H bonds, ωB97M-V's barriers are 4 kJ/mol (5%) off on average against five etch rates of silicon, in baths with no oxidant. In our oxidations by peroxides, ωB97M-V is on average 14 kJ/mol (about 12% of the barrier) above CCSD(T) at 100 highest saddles whose O–O is over 1.7 Å, by up to 49, but on average level with it at 292 shorter ones. So a barrier with a long O–O is probably too high, and its choice between two mechanisms with unlike O–O lengths is unreliable. The products' complex is the lowest oxidised form that was found, which may lie further steps beyond the last saddle. In our own tests, three new searches in place of the one, with an earlier and less thorough way of following them up, moved 102 barriers by 4 kJ/mol (6%) on average, 13 of them by over 10, and by at most 26. Converging and vibrating the structures again in a triple-zeta basis on every atom moved 21 smaller cases' barriers by 1.2 kJ/mol (1.4%) on average, and by at most 4. The forces leave out the grid's response. Adding it, on a finer grid, moved 34 structures' free energies by 0.3 kJ/mol on average (0.4% of a typical barrier), and by at most 3.", "separate_reactants": {"about": "The zero of every level is the cluster alone at 1 mol/L, and the etchant together with its waters at 1 mol/L, each in the continuum.", "cluster": {"centre": "Si2", "centre's_charge": 1.58, "centre's_neighbours": [{"atoms": "Si2–Si5", "group": "SiH₂(Si), which leaves", "length_ang": 2.338, "bond_order": 0.89, "charge": 0.1}, {"atoms": "Si2–O1", "group": "OH", "length_ang": 1.652, "bond_order": 0.74, "charge": -0.91, "hydrogen_bonds_accepted": 0, "angle_from_the_leaving_atom": 114}, {"atoms": "Si2–O3", "group": "OH", "length_ang": 1.648, "bond_order": 0.73, "charge": -0.92, "hydrogen_bonds_accepted": 0, "angle_from_the_leaving_atom": 113}, {"atoms": "Si2–O4", "group": "OH", "length_ang": 1.645, "bond_order": 0.76, "charge": -0.91, "hydrogen_bonds_accepted": 0, "angle_from_the_leaving_atom": 106}], "highest_filled_eV": -9.724, "lowest_empty_eV": 0.733}, "etchant_with_its_waters": {"molecules": "C₂H₄O₃ + 3 H₂O", "highest_filled_eV": -11.032}}, "mechanism": "oxidation in several steps", "lowest_path_found": [{"point": "the reactants' complex", "molecules": "Si₃H₈O₃ + C₂H₄O₃ + 3 H₂O", "free_energy_at_25_C_kJ_per_mol": {"ωB97M-V": 14.9, "PBE0-D3(BJ)": 9.4, "r²SCAN-D4": 11.2, "LC-ωPBE-D3(BJ)": 13.2, "ωB97M-V in C-PCM": 22.6}, "energy_without_thermal_terms_by_ωB97M-V_kJ_per_mol": -50.1, "centre": "Si2", "centre's_charge": 1.57, "centre's_neighbours": [{"atoms": "Si2–Si5", "group": "SiH₂(Si), which leaves", "length_ang": 2.343, "bond_order": 0.89, "charge": 0.09}, {"atoms": "Si2–O1", "group": "OH", "length_ang": 1.655, "bond_order": 0.71, "charge": -0.9, "hydrogen_bonds_accepted": 1, "angle_from_the_leaving_atom": 111}, {"atoms": "Si2–O3", "group": "OH", "length_ang": 1.631, "bond_order": 0.79, "charge": -0.93, "hydrogen_bonds_accepted": 0, "angle_from_the_leaving_atom": 114}, {"atoms": "Si2–O4", "group": "OH", "length_ang": 1.657, "bond_order": 0.74, "charge": -0.88, "hydrogen_bonds_accepted": 1, "angle_from_the_leaving_atom": 106}]}, {"point": "saddle 1", "what": "Between the two ends of its descents, Si2–O7 forms and H23 moves from O7 to O12.", "unstable_mode_per_cm": "484i", "that_mode_mostly_changes": ["O12–H23", "O7–H23"], "free_energy_at_25_C_kJ_per_mol": {"ωB97M-V": 64.3, "PBE0-D3(BJ)": 64.4, "r²SCAN-D4": 55.7, "LC-ωPBE-D3(BJ)": 65.8, "ωB97M-V in C-PCM": 71.7}, "energy_without_thermal_terms_by_ωB97M-V_kJ_per_mol": 3.4, "centre": "Si2", "centre's_charge": 1.52, "centre's_neighbours": [{"atoms": "Si2–Si5", "group": "SiH₂(Si), which leaves", "length_ang": 2.344, "bond_order": 0.88, "charge": 0.11}, {"atoms": "Si2–O1", "group": "OH", "length_ang": 1.678, "bond_order": 0.69, "charge": -0.87, "hydrogen_bonds_accepted": 1, "angle_from_the_leaving_atom": 118}, {"atoms": "Si2–O3", "group": "OH", "length_ang": 1.68, "bond_order": 0.69, "charge": -0.87, "hydrogen_bonds_accepted": 1, "angle_from_the_leaving_atom": 121}, {"atoms": "Si2–O4", "group": "OH", "length_ang": 1.711, "bond_order": 0.64, "charge": -0.94, "hydrogen_bonds_accepted": 0, "angle_from_the_leaving_atom": 98}, {"atoms": "Si2–O7", "group": "OH(O)", "length_ang": 2.145, "bond_order": 0.26, "charge": -0.42, "hydrogen_bonds_accepted": 0, "angle_from_the_leaving_atom": 85}], "other_changing_bonds": [{"atoms": "O7–H23", "length_ang": 1.208, "bond_order": 0.42}, {"atoms": "O12–H23", "length_ang": 1.211, "bond_order": 0.42}]}, {"point": "intermediate 1", "what": "an adduct", "molecules": "Si₃C₂H₁₁O₆⁻ + H₃O⁺ + 2 H₂O", "free_energy_at_25_C_kJ_per_mol": {"ωB97M-V": 60.5, "PBE0-D3(BJ)": 54.6, "r²SCAN-D4": 40.6, "LC-ωPBE-D3(BJ)": 66.1, "ωB97M-V in C-PCM": 64.8}, "energy_without_thermal_terms_by_ωB97M-V_kJ_per_mol": -11.9, "centre": "Si2", "centre's_charge": 1.52, "centre's_neighbours": [{"atoms": "Si2–Si5", "group": "SiH₂(Si), which leaves", "length_ang": 2.372, "bond_order": 0.82, "charge": 0.11}, {"atoms": "Si2–O1", "group": "OH", "length_ang": 1.686, "bond_order": 0.69, "charge": -0.88, "hydrogen_bonds_accepted": 1, "angle_from_the_leaving_atom": 123}, {"atoms": "Si2–O3", "group": "OH", "length_ang": 1.689, "bond_order": 0.68, "charge": -0.87, "hydrogen_bonds_accepted": 1, "angle_from_the_leaving_atom": 122}, {"atoms": "Si2–O4", "group": "OH", "length_ang": 1.775, "bond_order": 0.53, "charge": -0.85, "hydrogen_bonds_accepted": 1, "angle_from_the_leaving_atom": 92}, {"atoms": "Si2–O7", "group": "O(O)", "length_ang": 1.844, "bond_order": 0.5, "charge": -0.55, "hydrogen_bonds_accepted": 0, "angle_from_the_leaving_atom": 80}]}, {"point": "saddle 2", "what": "Between the two ends of its descents, Si5–O7 forms, Si2–Si5 breaks and O7–O8 breaks.", "unstable_mode_per_cm": "392i", "that_mode_mostly_changes": ["O7–O8", "Si5–O7"], "free_energy_at_25_C_kJ_per_mol": {"ωB97M-V": 74.4, "PBE0-D3(BJ)": 60.4, "r²SCAN-D4": 32.4, "LC-ωPBE-D3(BJ)": 90.0, "ωB97M-V in C-PCM": 78.4}, "energy_without_thermal_terms_by_ωB97M-V_kJ_per_mol": 4.8, "centre": "Si2", "centre's_charge": 1.58, "centre's_neighbours": [{"atoms": "Si2–Si5", "group": "SiH₂(Si), which leaves", "length_ang": 2.419, "bond_order": 0.71, "charge": 0.13}, {"atoms": "Si2–O1", "group": "OH", "length_ang": 1.686, "bond_order": 0.67, "charge": -0.87, "hydrogen_bonds_accepted": 1, "angle_from_the_leaving_atom": 123}, {"atoms": "Si2–O3", "group": "OH", "length_ang": 1.679, "bond_order": 0.69, "charge": -0.88, "hydrogen_bonds_accepted": 1, "angle_from_the_leaving_atom": 123}, {"atoms": "Si2–O4", "group": "OH", "length_ang": 1.753, "bond_order": 0.55, "charge": -0.86, "hydrogen_bonds_accepted": 1, "angle_from_the_leaving_atom": 91}, {"atoms": "Si2–O7", "group": "O(O)", "length_ang": 1.774, "bond_order": 0.57, "charge": -0.55, "hydrogen_bonds_accepted": 0, "angle_from_the_leaving_atom": 73}], "other_changing_bonds": [{"atoms": "Si5–O7", "length_ang": 2.547, "bond_order": 0.15}, {"atoms": "O7–O8", "length_ang": 1.598, "bond_order": 0.77}]}, {"point": "the products' complex", "molecules": "Si₃H₈O₄ + C₂H₄O₂ + 3 H₂O", "free_energy_at_25_C_kJ_per_mol": {"ωB97M-V": -526.6, "PBE0-D3(BJ)": -504.4, "r²SCAN-D4": -515.6, "LC-ωPBE-D3(BJ)": -513.7, "ωB97M-V in C-PCM": -523.6}, "energy_without_thermal_terms_by_ωB97M-V_kJ_per_mol": -599.9, "centre": "Si2", "centre's_charge": 1.93, "centre's_neighbours": [{"atoms": "Si2–Si5", "group": "SiH₂(O)(Si), which leaves", "length_ang": 3.122, "bond_order": 0, "charge": 0.87}, {"atoms": "Si2–O1", "group": "OH", "length_ang": 1.642, "bond_order": 0.72, "charge": -0.91, "hydrogen_bonds_accepted": 1}, {"atoms": "Si2–O3", "group": "OH", "length_ang": 1.632, "bond_order": 0.77, "charge": -0.94, "hydrogen_bonds_accepted": 0}, {"atoms": "Si2–O4", "group": "OH", "length_ang": 1.632, "bond_order": 0.77, "charge": -0.94, "hydrogen_bonds_accepted": 0}, {"atoms": "Si2–O7", "group": "O(Si)", "length_ang": 1.624, "bond_order": 0.73, "charge": -1.01, "hydrogen_bonds_accepted": 0}]}], "barrier": {"at_25_C_kJ_per_mol": {"ωB97M-V": 74.4, "PBE0-D3(BJ)": 64.4, "r²SCAN-D4": 55.7, "LC-ωPBE-D3(BJ)": 90.0, "ωB97M-V in C-PCM": 78.4}, "range_over_the_methods_kJ_per_mol": 34.3, "that_range_as_percent_of_ωB97M-V's_barrier": 46, "by_ωB97M-V_it_runs": "from the separate reactants to saddle 2", "its_parts_by_ωB97M-V_kJ_per_mol": {"energy_in_a_vacuum": -7.7, "the_continuum": 12.5, "zero_point_energy": 10.1, "thermal_enthalpy": -5.1, "minus_T_times_entropy": 64.6}, "the_same_rise_by_the_structures'_B3LYP-D4_kJ_per_mol": 56.9}, "rates": [{"celsius": 25, "barrier_by_ωB97M-V_kJ_per_mol": 74.4, "log10_of_the_rate_per_second_with_1_mol_per_L_of_etchant": {"ωB97M-V": -0.2, "PBE0-D3(BJ)": 1.5, "r²SCAN-D4": 3.0, "LC-ωPBE-D3(BJ)": -3.0, "ωB97M-V in C-PCM": -0.9}, "log10_of_the_dilute_rate_constant_from_the_separate_reactants_by_ωB97M-V_L_per_mol_s": -0.2}, {"celsius": 80, "barrier_by_ωB97M-V_kJ_per_mol": 86.6, "log10_of_the_rate_per_second_with_1_mol_per_L_of_etchant": {"ωB97M-V": 0.1, "PBE0-D3(BJ)": 1.6, "r²SCAN-D4": 2.9, "LC-ωPBE-D3(BJ)": -2.2, "ωB97M-V in C-PCM": -0.5}}], "net_reaction": {"about": "That bond's reaction with the neutral reagent, between separate molecules in the continuum with no explicit water, each at 1 mol/L but for water, which is pure. The path's own products may differ from these, as by taking up water. Against eight measured equilibria, ωB97M-V's net reactions are 28 kJ/mol (109%) too favourable for the four in which HF replaces a borate's OH, and 6 (47%) off on average for the rest.", "smiles": "CC(=O)OO + O[Si](O)(O)[SiH2][SiH3] >> CC(=O)O + O[Si](O)(O)O[SiH2][SiH3]", "free_energy_at_25_C_kJ_per_mol": {"ωB97M-V": -537.2, "PBE0-D3(BJ)": -509.2, "r²SCAN-D4": -517.2, "LC-ωPBE-D3(BJ)": -527.5, "CCSD(T)": -544.6, "ωB97M-V in C-PCM": -537.5}, "energy_without_thermal_terms_by_ωB97M-V_kJ_per_mol": -547.0}, "other_saddles_or_held_points": {"about": "These are the structures' own B3LYP-D4 energies, with no thermal terms, above the reactants' complex. None is on the paths above.", "list": [{"between": ["intermediate 1", "an adduct"], "is_a_saddle": true, "energy_kJ_per_mol": 41.3, "changing_bonds_ang": ["O–H 1.21", "O–H 1.22"]}, {"between": ["the reactants' complex", "an adduct"], "is_a_saddle": true, "energy_kJ_per_mol": 80.2, "changing_bonds_ang": ["O–H 1.48", "Si–O 2.69", "O–H 1.04"]}]}, "starts_in_the_search": 7865, "series": ["Si(OH)₃ bound to a larger piece of Si or SiGe, in which what changes is the group that leaves", "Si(OH)₃–SiH₂SiH₃ with each etchant"], "structures_ang": {"the separate cluster": ["O 2.180 -1.442 1.028", "Si 0.736 -1.077 0.314", "O 0.755 -1.881 -1.124", "O -0.550 -1.657 1.159", "Si 0.355 1.218 0.075", "Si -1.816 1.580 -0.737", "H 2.415 -1.001 1.859", "H 1.518 -1.772 -1.714", "H -0.587 -2.600 1.388", "H 0.531 1.905 1.384", "H 1.355 1.771 -0.880", "H -2.069 3.025 -0.982", "H -2.816 1.085 0.245", "H -2.006 0.845 -2.016"], "the reactants' complex": ["O 1.041 0.641 1.161", "Si 0.389 -0.795 1.659", "O -0.516 -0.485 2.981", "O 1.591 -1.851 2.091", "Si -0.796 -1.830 -0.076", "Si 0.290 -1.629 -2.147", "O -0.360 2.762 0.485", "O -0.775 2.345 -0.818", "C -2.051 1.900 -0.856", "C -2.439 1.532 -2.254", "O -2.762 1.814 0.125", "O -2.233 1.554 2.853", "O 3.101 0.504 -0.489", "O 3.602 -2.123 0.112", "H 1.807 0.618 0.507", "H -1.834 2.355 3.228", "H 2.092 -1.680 2.906", "H -2.127 -1.170 -0.178", "H -1.023 -3.268 0.238", "H -0.586 -2.108 -3.249", "H 0.637 -0.208 -2.408", "H 1.542 -2.431 -2.161", "H 0.181 1.967 0.784", "H -1.638 1.738 -2.974", "H -2.687 0.459 -2.267", "H -3.346 2.094 -2.522", "H -1.160 0.280 2.957", "H -2.341 1.749 1.895", "H 2.841 0.610 -1.417", "H 3.354 -0.449 -0.392", "H 3.294 -2.726 -0.582", "H 2.913 -2.169 0.808"], "saddle 1": ["O 0.027 -0.567 1.761", "Si -1.340 -0.046 0.939", "O -1.726 1.580 1.112", "O -2.440 -0.725 2.060", "Si -2.014 -1.253 -0.954", "Si -1.061 -3.394 -0.836", "O 0.092 0.871 -0.369", "O 0.882 -0.156 -0.969", "C 1.169 0.090 -2.274", "C 1.888 -1.084 -2.867", "O 0.852 1.108 -2.846", "O 1.715 2.405 0.558", "O 2.373 0.682 2.450", "O -0.233 3.870 1.590", "H -0.192 -1.143 2.510", "H -2.462 1.720 1.728", "H -3.378 -0.707 1.822", "H -3.496 -1.421 -0.901", "H -1.687 -0.631 -2.264", "H -1.506 -4.272 -1.953", "H -1.457 -4.047 0.442", "H 0.422 -3.322 -0.872", "H 0.908 1.640 0.079", "H 2.401 -1.679 -2.101", "H 2.597 -0.728 -3.626", "H 1.134 -1.721 -3.359", "H 2.100 1.864 1.309", "H 1.122 3.092 0.981", "H 1.563 0.165 2.218", "H 3.119 0.108 2.217", "H -0.545 4.591 1.021", "H -0.827 3.108 1.394"], "intermediate 1": ["O 1.197 0.867 0.801", "Si -0.362 0.246 0.634", "O -0.736 -0.339 -0.905", "O -1.045 1.816 0.167", "Si -1.876 0.034 2.448", "Si -3.850 -0.849 1.537", "O 0.115 -1.427 1.246", "O 0.947 -2.273 0.369", "C 2.261 -2.194 0.619", "C 3.026 -3.218 -0.166", "O 2.753 -1.393 1.398", "O 2.309 2.486 -1.065", "O -0.093 2.943 -1.866", "O -0.621 0.892 -3.322", "H 1.832 0.215 1.160", "H -0.524 -1.274 -1.038", "H -1.075 2.461 0.889", "H -1.455 -0.825 3.588", "H -2.199 1.378 3.013", "H -4.952 -0.969 2.532", "H -4.336 0.016 0.428", "H -3.597 -2.204 0.976", "H 1.987 1.901 -0.328", "H 2.428 -3.642 -0.982", "H 3.944 -2.756 -0.555", "H 3.313 -4.025 0.527", "H -1.492 0.901 -3.747", "H 2.755 3.231 -0.635", "H -0.289 2.237 -2.578", "H 0.906 2.868 -1.653", "H -0.734 0.367 -2.487", "H -0.538 2.529 -1.005"], "saddle 2": ["O 1.057 0.478 0.555", "Si -0.581 0.124 0.373", "O -1.057 -0.076 -1.225", "O -0.966 1.833 0.438", "Si -2.044 -0.320 2.248", "Si -0.797 0.296 4.138", "O -0.418 -1.599 0.763", "O 0.757 -2.451 0.095", "C 0.432 -2.999 -1.063", "C 1.474 -3.981 -1.533", "O -0.597 -2.753 -1.683", "O 2.487 2.548 -0.466", "O 0.183 3.330 -1.266", "O -0.421 1.707 -3.154", "H 1.617 -0.306 0.657", "H -1.046 -1.018 -1.502", "H -1.914 2.031 0.419", "H -3.207 0.614 2.141", "H -2.613 -1.676 2.462", "H -0.299 1.690 3.992", "H -1.582 0.222 5.402", "H 0.384 -0.597 4.285", "H 3.078 2.217 -1.161", "H 1.611 -3.866 -2.617", "H 2.428 -3.856 -1.006", "H 1.086 -4.994 -1.337", "H -1.212 1.936 -3.667", "H 2.061 1.743 -0.072", "H -0.036 2.797 -2.118", "H 1.166 3.134 -1.049", "H -0.708 0.999 -2.516", "H -0.321 2.792 -0.534"], "the products' complex": ["O -0.901 0.125 0.913", "Si 0.605 0.304 1.544", "O 0.812 1.866 1.969", "O 1.743 -0.231 0.504", "Si 0.032 -1.752 3.823", "Si -2.040 -2.416 2.931", "O 0.742 -0.572 2.904", "O -0.463 0.421 -2.683", "C -0.576 -0.867 -2.407", "C 0.002 -1.761 -3.462", "O -1.094 -1.286 -1.372", "O 2.115 1.330 -1.716", "O -1.471 2.111 -0.985", "O 0.914 3.368 -0.322", "H -1.010 -0.451 0.115", "H 0.861 2.517 1.226", "H 1.926 0.297 -0.311", "H -0.137 -1.221 5.201", "H 0.960 -2.910 3.887", "H -2.577 -3.524 3.768", "H -3.023 -1.302 2.947", "H -1.890 -2.912 1.539", "H -1.495 1.561 -0.174", "H -0.163 -2.815 -3.209", "H -0.448 -1.525 -4.438", "H 1.083 -1.561 -3.541", "H 2.948 1.315 -2.212", "H 1.423 1.046 -2.343", "H -0.719 2.725 -0.818", "H -0.889 1.036 -1.982", "H 1.239 4.277 -0.402", "H 1.490 2.809 -0.895"]}, "run_times": ["search by a learned potential (OrbMol-v2) plus a model of solvation (32 atoms): 831 s on 32 vCPUs (AMD EPYC).", "convergence of saddles, with the descents to their ends, by B3LYP-D4 in C-PCM water, in PySCF, 4 runs (32 atoms): 1,005 to 1,715 s each on 16 vCPUs (AMD EPYC, Intel Xeon).", "relaxation of the lowest candidates by B3LYP-D4 in C-PCM water, in PySCF, 3 runs (32 atoms): 655 to 742 s each on 16 vCPUs (AMD EPYC, Intel Xeon).", "vibrations by B3LYP-D4 in C-PCM water, in PySCF, 5 runs (32 atoms): 769 to 1,137 s each on 32 vCPUs (AMD EPYC).", "def2-TZVPD single points in PySCF, in four functionals in SMD water, and in ωB97M-V also in C-PCM and a vacuum, 6 runs (32 atoms): 916 to 1,268 s each on 8 vCPUs (AMD EPYC).", "search by a learned potential (OrbMol-v2) plus a model of solvation, 3 runs (14 to 18 atoms): 108 to 634 s each on 16 vCPUs (AMD EPYC).", "relaxation of the lowest candidates by B3LYP-D4 in C-PCM water, in PySCF, 5 runs (8 to 18 atoms): 30 to 359 s each on 4 vCPUs (AMD EPYC).", "vibrations by B3LYP-D4 in C-PCM water, in PySCF, 3 runs (14 to 18 atoms): 141 to 214 s each on 16 vCPUs (AMD EPYC).", "search by a learned potential (OrbMol-v2) plus a model of solvation, 2 runs (8 to 9 atoms): 22 to 279 s each on 4 vCPUs (AMD EPYC).", "vibrations by B3LYP-D4 in C-PCM water, in PySCF, 2 runs (8 to 9 atoms): 50 to 58 s each on 4 vCPUs (AMD EPYC).", "def2-TZVPD single points in PySCF, in four functionals in SMD water, and in ωB97M-V also in C-PCM and a vacuum, 5 runs (8 to 18 atoms): 44 to 378 s each on 4 vCPUs (AMD EPYC)."]}